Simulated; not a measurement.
{"compound": "Pb(C12H20P)2", "formula": "C24H40P2Pb", "g_per_mol": 597.7, "ligands_with_charges_guessed_from_their_bond_lengths": {"C12H20P": "CC(C)(C)c1ccc(C(C)(C)C)[p-]1, bound by 1 P"}, "crystal": "The start is a measured structure (at 150 K, Forissier et al., 1999, doi:10.1039/a902909e; COD 7110554). Some of its sites were disordered, and only one of each was kept. As it's used here, it's in P2_1/c and is made of molecules, with 8 C24H40P2Pb in a primitive cell.", "method": "Plane-wave PAW DFT in VASP 6.6.1, at 520 eV, without spin–orbit coupling. rev-vdW-DF2 relaxed the crystal, with its cell and in its starting symmetry unless a mode at Γ proved clearly unstable, and the free molecule. r²SCAN-D4, r²SCAN+rVV10 and, in all but the dearest crystals, PBE0-D4 are single points on those structures. The compound is taken to stay this crystal and to evaporate whole: melting, other crystal forms, the loss of a ligand and decomposition weren't calculated, so a value doesn't show that it can be sublimed. Each molecule is in a cube that keeps it over 9 Å from its images, with a dipole correction. The crystal's k-mesh is 1×1×1 for its energies, in a primitive cell of 15.9×16.5×20.0 Å, and repeats over at least 10.5 Å for its relaxation. PBE0's exact exchange is cut off at 7 Å in both phases. No larger or smaller molecule was tried in the vapour. Its vibrations weren't calculated, so it has no vapour pressure, and the crystal's stability is untested.", "known_errors": ["In a check against measurements, rev-vdW-DF2 met our marks for enthalpies and temperatures, but missed our mark for changes between like compounds. They're mostly halides, carbonyls, cyclopentadienyls and β-diketonates, with no amide or alkoxide. Some vibrations, single points and gases' shapes were redone after its first scores.", "On 69 measured crystals the enthalpy's mean error was 13% in rev-vdW-DF2, 13% in r²SCAN-D4, 19% in r²SCAN+rVV10 and 11% in PBE0-D4, with biases of +8%, +3%, +17% and +3%. Part of that is the measurements', as two of one compound differ by 13% on average, in the 39 that have several. In rev-vdW-DF2 the change between 92 like pairs was off by 14 kJ/mol (81% of its mean size), with the right sign in 40 of the 53 changes of 10 kJ/mol or more.", "On 29, the kelvins at which a measured pressure is reached were off by 8%, 12%, 8% and 12%, in that order of methods, and the pressures by a mean 1.0, 1.6, 1.0 and 1.7 powers of ten. For the 16 metal-organics, hypothetical packings included, log10 of the calculated pressure over the measured one averaged +1.2, +1.9, +0.1 and +2.4, and 9 M(acac)3's entropies of sublimation were 12 to 20% too high, which r²SCAN+rVV10's high enthalpies offset.", "Hypothetical packings were off by 24% in 25 enthalpies and 15% in 6 temperatures, in rev-vdW-DF2. The worst temperature, ZrBr4's, was off by -44%.", "A second DFT program, our DFT code, repeated 44 early crystals' static energies on the same structures. It differed by a mean 1.5% in r²SCAN+rVV10, but was always lower in rev-vdW-DF2: by 4 to 7% for compounds with carbon, and by up to 18% for halides.", "In small crystals, 680 eV (six tested) or finer grids (five) moved the static energies by 0.6% at most. Another 3 Å on the least vacuum and the mesh's least repeat (eleven) moved them by up to 0.3%, or 2% in SbI3. A larger cell for the vibrations moved six crystals' entropies by up to 1.6%, and their lowest optical modes by up to 7%, but in 39 whose first cell had forces of over 0.04 eV/Å it moved the entropy by up to 6%, and in 17 of those a low mode by 10 to 58%. ", "For a random 30 early molecules of over 35 atoms, a longer search of the gas's shapes, from another seed, gained at most 0.6 kJ/mol (0.3% of the static energy). "], "spin": {"net_unpaired_electrons": "0", "about": "No other spin of the crystal's own molecule was calculated."}, "sublimation": [{"change": "Pb(C12H20P)2, crystal → Pb(C12H20P)2, gas", "static_energy_kJ_per_mol": {"rev-vdW-DF2": 143.2, "r²SCAN-D4": 122.5, "r²SCAN+rVV10": 143.3, "PBE0-D4": 121.6, "range": "21.7 kJ/mol, 16% of their mean size"}, "enthalpy_at_298_K_kJ_per_mol_guessed_as_2RT_less": {"rev-vdW-DF2": 138.2, "r²SCAN-D4": 117.5, "r²SCAN+rVV10": 138.3, "PBE0-D4": 116.6, "range": "21.7 kJ/mol, 17% of their mean size"}}], "parts_of_the_first_static_energy_kJ_per_mol": {"parting_the_rigid_molecules_in_rev-vdW-DF2": 150.2, "their_relaxing_in_the_gas_in_rev-vdW-DF2": -7.0, "the_D4_term_of_r²SCAN-D4": 92.8, "the_D4_term_of_PBE0-D4": 144.6}, "in_rev-vdW-DF2": {"mean_bonds_Å": {"measured": {"Pb–P": 2.882}, "relaxed_crystal": {"Pb–P": 2.927}, "gas": {"Pb–P": 2.89}}, "crystal": {"density_g_per_cm3": 1.55, "short_contacts_between_molecules_Å": {"C···H": 2.56, "H···H": 2.02, "P···H": 2.97}, "space_group": "P2_1/c", "hall_symbol": "-P 2ybc", "cell_Å_and_degrees": [15.911, 19.981, 20.396, 90.0, 127.812, 90.0], "fractional_sites": "Pb 0.1297 0.8220 0.3422; Pb 0.6156 0.9242 0.8438; P 0.0296 0.6946 0.2606; P 0.2109 0.8534 0.5134; P 0.7158 0.8909 0.0164; P 0.5146 0.0544 0.7776; C 0.9144 0.8052 0.2088; C 0.9632 0.8040 0.1690; C 0.3427 0.8606 0.4762; C 0.2865 0.9225 0.4501; C 0.9403 0.7499 0.2605; C 0.0288 0.7486 0.1898; C 0.3129 0.8167 0.5124; C 0.2118 0.9281 0.4648; C 0.8078 0.6796 0.2562; C 0.8398 0.7974 0.3089; C 0.9796 0.7097 0.3933; C 0.1949 0.7001 0.2186; C 0.1066 0.7989 0.1241; C 0.0179 0.6864 0.0792; C 0.3064 0.7093 0.5742; C 0.4808 0.7627 0.6303; C 0.3721 0.7080 0.4898; C 0.0266 0.9696 0.4004; C 0.1842 0.0237 0.5287; C 0.1501 0.0400 0.3922; C 0.8927 0.7350 0.3048; C 0.0873 0.7342 0.1540; C 0.3665 0.7495 0.5507; C 0.1437 0.9896 0.4460; C 0.7859 0.8271 0.9455; C 0.8358 0.8911 0.9677; C 0.4453 0.9525 0.6742; C 0.3983 0.9447 0.7147; C 0.7171 0.8178 0.9657; C 0.8079 0.9327 0.0071; C 0.5125 0.0082 0.7013; C 0.4267 0.9951 0.7732; C 0.6675 0.7031 0.8998; C 0.5346 0.7701 0.8994; C 0.6940 0.7229 0.0329; C 0.9698 0.9927 0.1238; C 0.7901 0.0412 0.0610; C 0.8608 0.0421 0.9801; C 0.4918 0.0491 0.5772; C 0.6532 0.0831 0.7187; C 0.6339 0.9648 0.6713; C 0.2595 0.0156 0.7547; C 0.4314 0.0597 0.8817; C 0.3955 0.9368 0.8666; C 0.6539 0.7541 0.9491; C 0.8558 0.0017 0.0420; C 0.5731 0.0264 0.6681; C 0.3797 0.0017 0.8193; H 0.8592 0.8448 0.1969; H 0.9488 0.8432 0.1258; H 0.4049 0.8492 0.4700; H 0.3004 0.9615 0.4203; H 0.8435 0.6334 0.2534; H 0.7442 0.6956 0.1921; H 0.7715 0.6679 0.2868; H 0.8078 0.7862 0.3427; H 0.7727 0.8149 0.2465; H 0.8970 0.8390 0.3414; H 0.0393 0.7489 0.4315; H 0.0209 0.6660 0.3919; H 0.9452 0.6945 0.4241; H 0.2488 0.7332 0.2723; H 0.1846 0.6535 0.2421; H 0.2339 0.6873 0.1904; H 0.0313 0.8235 0.0746; H 0.1547 0.8348 0.1756; H 0.1496 0.7874 0.0990; H 0.0061 0.6386 0.0994; H 0.0566 0.6760 0.0502; H 0.9391 0.7088 0.0323; H 0.3046 0.7367 0.6204; H 0.3458 0.6609 0.6018; H 0.2236 0.6996 0.5194; H 0.5285 0.7895 0.6162; H 0.5209 0.7149 0.6609; H 0.4792 0.7932 0.6747; H 0.2917 0.6958 0.4331; H 0.4149 0.7350 0.4712; H 0.4143 0.6605 0.5188; H 0.0186 0.9329 0.4368; H 0.9925 0.9472 0.3392; H 0.9785 0.0138 0.3901; H 0.1366 0.0688 0.5166; H 0.2683 0.0384 0.5643; H 0.1777 0.9894 0.5677; H 0.1239 0.0173 0.3330; H 0.2317 0.0592 0.4246; H 0.0983 0.0833 0.3771; H 0.8001 0.7892 0.9148; H 0.8923 0.9053 0.9562; H 0.4294 0.9177 0.6264; H 0.3420 0.9044 0.6986; H 0.7509 0.6868 0.9348; H 0.6410 0.7238 0.8397; H 0.6193 0.6581 0.8863; H 0.4896 0.7244 0.8906; H 0.5011 0.7900 0.8372; H 0.5209 0.8074 0.9318; H 0.6828 0.7582 0.0687; H 0.7794 0.7108 0.0710; H 0.6498 0.6766 0.0231; H 0.0203 0.9644 0.1134; H 0.9681 0.9651 0.1699; H 0.0070 0.0419 0.1505; H 0.7084 0.0498 0.0040; H 0.8270 0.0903 0.0884; H 0.7855 0.0141 0.1058; H 0.7801 0.0516 0.9223; H 0.9067 0.0158 0.9639; H 0.8989 0.0911 0.0067; H 0.4317 0.0100 0.5403; H 0.5311 0.0598 0.5489; H 0.4501 0.0946 0.5736; H 0.6137 0.1284 0.7191; H 0.6936 0.0968 0.6918; H 0.7147 0.0680 0.7837; H 0.6938 0.9479 0.7359; H 0.5800 0.9225 0.6353; H 0.6765 0.9767 0.6459; H 0.2231 0.0239 0.7860; H 0.2453 0.0605 0.7176; H 0.2185 0.9731 0.7118; H 0.4192 0.1077 0.8503; H 0.5178 0.0516 0.9285; H 0.3966 0.0641 0.9145; H 0.4808 0.9279 0.9168; H 0.3631 0.8930 0.8251; H 0.3549 0.9406 0.8950"}, "gas": {"Pb(C12H20P)2": {"search": "The learned potential OrbMol-v2 relaxed 40 shaken starts, with any groups turned, and no other isomer tried. DFT relaxed the shape that it has in the crystal's start, and the potential's lowest. The first ended lower, by 0.6 kJ/mol.", "ligand_atoms_at_bonding_distance": "Pb has 2 P", "dipole_D": 2.13, "structure_Å": "Pb 0.110 0.315 0.370; P -2.335 0.527 -1.157; P 1.878 -1.842 -0.389; C -2.548 0.065 1.432; C -2.440 1.479 1.301; C 2.787 0.624 -0.621; C 3.040 0.246 0.728; C -2.514 -0.625 0.209; C -2.302 1.918 -0.018; C 2.165 -0.376 -1.387; C 2.606 -1.042 1.047; C -4.313 -2.315 0.045; C -2.171 -2.928 1.204; C -2.207 -2.646 -1.275; C -1.243 3.535 -1.633; C -1.790 4.293 0.684; C -3.636 3.800 -0.939; C 0.841 -1.279 -3.341; C 3.267 -0.690 -3.580; C 1.541 1.117 -3.333; C 1.571 -2.591 2.743; C 4.033 -2.658 2.283; C 3.034 -0.719 3.519; C -2.781 -2.117 0.048; C -2.229 3.371 -0.464; C 1.939 -0.301 -2.892; C 2.799 -1.734 2.389; H -2.686 -0.422 2.401; H -2.456 2.144 2.168; H 3.094 1.594 -1.023; H 3.523 0.922 1.438; H -4.776 -1.759 -0.785; H -4.758 -1.956 0.986; H -4.560 -3.384 -0.072; H -2.395 -3.998 1.070; H -2.577 -2.625 2.181; H -1.076 -2.813 1.231; H -1.109 -2.563 -1.293; H -2.612 -2.094 -2.139; H -2.469 -3.709 -1.401; H -0.216 3.279 -1.323; H -1.514 2.886 -2.481; H -1.241 4.578 -1.990; H -2.513 4.284 1.515; H -0.805 3.997 1.081; H -1.715 5.331 0.323; H -3.966 3.182 -1.787; H -3.629 4.856 -1.258; H -4.372 3.686 -0.128; H 1.078 -2.313 -3.045; H 0.741 -1.256 -4.438; H -0.133 -1.007 -2.905; H 4.076 -0.002 -3.289; H 3.155 -0.653 -4.676; H 3.569 -1.710 -3.295; H 0.593 1.424 -2.865; H 2.312 1.861 -3.079; H 1.402 1.144 -4.426; H 1.359 -3.333 1.956; H 0.674 -1.963 2.871; H 1.743 -3.136 3.686; H 4.216 -3.168 3.243; H 4.932 -2.078 2.020; H 3.883 -3.422 1.505; H 2.192 -0.014 3.604; H 3.955 -0.138 3.361; H 3.136 -1.247 4.481"}}}, "run_times": ["r²SCAN single point on a molecule, to choose its spin, in VASP (67 atoms): 61 s on 32 vCPUs (AMD EPYC).", "rev-vdW-DF2 relaxation of a crystal and its cell in VASP (536 atoms): 10,084 s on 32 vCPUs (Intel Xeon).", "single points on a crystal, up to r²SCAN+rVV10, in VASP (536 atoms): 2,783 s on 32 vCPUs (AMD EPYC).", "single points on a crystal, up to PBE0, in VASP (536 atoms): 6,496 s on 32 vCPUs (AMD EPYC).", "rev-vdW-DF2 single point on a molecule in its crystal's shape, in VASP, 2 runs (67 atoms): 117 to 148 s each on 32 vCPUs (AMD EPYC, Intel Xeon).", "a search of a molecule's shapes, with the learned potential OrbMol-v2 (67 atoms): 177 s on 8 vCPUs (Intel Xeon).", "rev-vdW-DF2 relaxation of a molecule in VASP, 2 runs (67 atoms): 776 to 796 s each on 32 vCPUs (AMD EPYC).", "single points on a molecule, up to r²SCAN+rVV10, in VASP (67 atoms): 501 s on 32 vCPUs (AMD EPYC).", "single points on a molecule, up to PBE0, in VASP (67 atoms): 683 s on 32 vCPUs (AMD EPYC)."]}